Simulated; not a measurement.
{"material": "amorphous W₆₀Ni₂₃Mo₁₇", "family": "amorphous metals", "design": {"base": "W", "second": "Ni", "second_percent": 23, "third": "Mo", "third_percent": 17, "fourth": null, "fourth_percent": 0}, "nominal_atomic_percent": {"Mo": 17.0, "Ni": 23.0, "W": 60.0}, "method": "One cell of this glass, which learned potentials quenched from the melt and DFT then relaxed. One cell's values scatter about the glass's. So fast a quench leaves more disorder than a real glass has, and the composition may really crystallise or unmix. VASP then calculated the cells in r²SCAN at one k-point, without spin. A cell counts as relaxed if no force is over 0.15 eV/Å. For the moduli, our DFT code relaxed the atoms of this cell further, to a tolerance of 0.01 eV/Å, in r²SCAN at one k-point, at VASP's volume and with spin treated as in VASP. No atom moved by more than 0.11 Å. Our DFT code then relaxed the atoms again under each of six strains, at ±1%. A cell gives no moduli if an atom then moves by over 0.15 Å. One k-point is coarse for a metal, so a finer mesh could move the moduli either way. The moduli are Voigt's averages, an upper bound. Neighbours are counted within the mean of their solid-angle shells, and their means are over the atoms. The mean bond length averages each kind of bond's median. The formation energy is from the elements' crystals and molecules, whose runs had their own cutoff and k-meshes, with no correction.", "check_against_measurements": {"summary": "Against measurements on amorphous metals, this method's mean error, and its root-mean-square error in a change, were: density 3% high and 9% (31 cases); Young's modulus 9% low and 17% (58 cases, and 2 with no value). Over amorphous materials of all sorts, they were 1% high and 2% for 50 bond lengths, and 1% high and 13% for 53 coordination numbers. No formation energy or thermal conductivity was compared. Magnetisations were compared almost only for alloys rich in Fe, Co and Ni. The spins start parallel, so a dilute alloy can keep a moment here and really be no ferromagnet, as Co₄₅Y₅₅ did, with 0.12 T. Moduli for which DFT relaxed the atoms under strain, as here, weren't compared with measurements. In those that were, a learned potential proposed how the atoms shift, which relaxes them less fully, and so gives stiffer values. So this record's method is probably further below measured moduli, on average, than that comparison shows.", "properties": {"density": {"bar": "missed, with an error in a change of 9%, against a bar of 5.5% and 80% for predicting no change", "least_change_taken_as_resolved": "10%"}, "Young's modulus": {"bar": "unchecked", "least_change_taken_as_resolved": "22%"}}}, "atoms_in_the_cell": {"Mo": 17, "Ni": 23, "W": 60}, "density_g_per_cm3": 15.556, "youngs_modulus_gpa": 178.948, "mean_coordination": 12.68, "mean_bond_length_angstrom": 2.79, "formation_energy_ev_per_atom": 0.301, "bulk_modulus_gpa": 267.489, "shear_modulus_gpa": 64.439, "failures": [], "structure_from_the_learned_potential": {"cubic_cell_side_angstrom": 11.435, "positions_angstrom": {"Mo": [[10.737, 8.319, 3.704], [11.161, 10.317, 5.488], [3.456, 1.944, 10.616], [1.902, 2.615, 6.233], [1.38, 8.47, 10.597], [9.4, 10.073, 7.95], [6.066, 2.184, 9.302], [3.199, 6.199, 2.99], [4.12, 1.757, 7.525], [8.157, 6.186, 0.719], [7.169, 4.975, 5.881], [4.978, 5.374, 4.549], [7.97, 1.323, 2.905], [7.833, 3.903, 1.642], [9.132, 6.518, 4.993], [5.648, 9.289, 10.851], [0.742, 2.796, 10.62]], "Ni": [[7.233, 5.846, 3.284], [2.661, 1.555, 3.762], [5.359, 10.242, 1.868], [9.194, 8.502, 1.302], [6.958, 4.28, 10.851], [4.678, 0.486, 5.486], [5.603, 0.437, 11.386], [3.827, 3.549, 2.786], [6.372, 7.85, 1.212], [11.001, 5.144, 9.559], [6.23, 3.517, 3.51], [3.766, 10.587, 3.719], [3.383, 6.013, 8.624], [2.487, 3.639, 8.736], [2.025, 9.092, 6.547], [5.438, 2.78, 0.874], [8.755, 5.832, 9.774], [3.084, 10.721, 7.792], [4.282, 2.841, 5.034], [1.585, 7.506, 8.229], [2.65, 4.624, 5.046], [10.561, 7.061, 11.426], [9.097, 3.195, 6.611]], "W": [[10.604, 7.58, 9.033], [11.048, 0.995, 6.909], [10.012, 5.394, 7.198], [6.465, 7.64, 5.304], [2.114, 11.422, 5.655], [9.52, 10.566, 3.194], [1.388, 5.313, 7.176], [2.821, 4.315, 0.683], [2.008, 8.665, 4.134], [0.679, 6.223, 4.614], [8.493, 1.698, 8.312], [1.204, 10.976, 2.943], [5.097, 11.141, 8.933], [11.346, 3.2, 8.128], [6.771, 11.424, 6.993], [0.727, 10.061, 8.444], [8.637, 9.297, 5.63], [11.085, 1.404, 4.046], [7.199, 4.428, 8.366], [3.51, 0.526, 1.411], [1.227, 6.851, 1.621], [3.264, 6.998, 5.943], [3.805, 7.102, 0.077], [0.063, 9.216, 1.432], [6.6, 9.022, 8.111], [10.243, 9.783, 10.575], [2.888, 9.18, 1.602], [7.852, 8.287, 3.225], [11.266, 4.724, 0.649], [7.734, 11.084, 9.893], [6.18, 6.645, 10.041], [1.324, 1.982, 1.592], [8.692, 3.63, 4.179], [5.401, 5.351, 1.376], [5.285, 1.295, 3.226], [4.843, 8.201, 3.308], [8.291, 7.231, 7.618], [1.24, 4.17, 3.004], [6.564, 2.432, 6.075], [1.679, 5.844, 10.329], [10.184, 0.468, 0.905], [5.509, 6.628, 7.434], [4.576, 4.441, 10.109], [3.316, 10.304, 10.599], [7.68, 10.468, 1.16], [10.538, 0.837, 9.635], [11.121, 7.901, 6.505], [10.2, 2.881, 2.016], [10.012, 5.783, 2.678], [4.528, 4.229, 7.172], [1.137, 11.331, 11.339], [1.767, 1.13, 8.714], [6.547, 10.566, 4.2], [9.381, 3.412, 10.298], [4.618, 9.433, 6.092], [7.868, 1.716, 0.082], [8.787, 0.727, 5.481], [11.147, 3.756, 5.171], [3.856, 8.456, 8.678], [8.135, 8.336, 10.353]]}}, "structure_relaxed_by_dft": {"cubic_cell_side_angstrom": 11.436, "positions_angstrom": {"Mo": [[10.783, 8.343, 3.771], [11.182, 10.337, 5.509], [3.477, 2.042, 10.656], [1.874, 2.66, 6.239], [1.393, 8.552, 10.67], [9.403, 10.081, 7.963], [6.112, 2.229, 9.316], [3.241, 6.247, 3.018], [4.05, 1.762, 7.545], [8.175, 6.219, 0.749], [7.19, 4.988, 5.859], [5.001, 5.386, 4.584], [7.92, 1.357, 2.877], [7.865, 3.921, 1.657], [9.131, 6.499, 4.99], [5.697, 9.319, 10.882], [0.768, 2.836, 10.629]], "Ni": [[7.208, 5.864, 3.287], [2.622, 1.655, 3.76], [5.375, 10.292, 1.856], [9.242, 8.514, 1.345], [6.976, 4.255, 10.882], [4.7, 0.483, 5.561], [5.609, 0.474, 11.353], [3.868, 3.596, 2.823], [6.341, 7.831, 1.269], [11.079, 5.227, 9.545], [6.264, 3.528, 3.545], [3.828, 10.632, 3.75], [3.396, 6.027, 8.563], [2.486, 3.689, 8.739], [1.954, 9.107, 6.555], [5.519, 2.709, 1.0], [8.843, 5.873, 9.83], [3.03, 10.724, 7.813], [4.277, 2.852, 5.077], [1.562, 7.536, 8.27], [2.695, 4.636, 5.039], [10.61, 7.102, 0.025], [9.098, 3.223, 6.608]], "W": [[10.586, 7.673, 9.082], [11.074, 0.998, 6.953], [10.0, 5.408, 7.219], [6.481, 7.669, 5.339], [2.163, 0.025, 5.659], [9.526, 10.582, 3.244], [1.382, 5.332, 7.147], [2.823, 4.371, 0.713], [2.049, 8.749, 4.145], [0.727, 6.278, 4.652], [8.528, 1.696, 8.305], [1.274, 11.028, 2.953], [5.076, 11.182, 8.888], [11.342, 3.23, 8.145], [6.814, 11.404, 6.943], [0.706, 10.093, 8.492], [8.651, 9.302, 5.637], [11.101, 1.413, 4.08], [7.226, 4.432, 8.38], [3.532, 0.622, 1.434], [1.217, 6.858, 1.683], [3.271, 7.016, 5.962], [3.826, 7.151, 0.111], [0.115, 9.248, 1.454], [6.575, 9.02, 8.152], [10.218, 9.833, 10.646], [2.944, 9.248, 1.621], [7.885, 8.285, 3.263], [11.237, 4.753, 0.628], [7.659, 11.089, 9.831], [6.245, 6.637, 10.056], [1.281, 1.99, 1.582], [8.726, 3.607, 4.173], [5.394, 5.291, 1.318], [5.271, 1.296, 3.303], [4.87, 8.231, 3.347], [8.292, 7.244, 7.672], [1.28, 4.17, 3.013], [6.579, 2.431, 6.107], [1.743, 5.942, 10.358], [10.177, 0.441, 0.959], [5.523, 6.627, 7.462], [4.622, 4.528, 10.13], [3.424, 10.376, 10.693], [7.714, 10.527, 1.215], [10.532, 0.883, 9.728], [11.063, 7.914, 6.533], [10.253, 2.893, 2.024], [10.069, 5.761, 2.706], [4.606, 4.211, 7.221], [1.17, 11.345, 11.351], [1.744, 1.176, 8.783], [6.577, 10.596, 4.238], [9.395, 3.457, 10.249], [4.541, 9.402, 6.091], [7.916, 1.715, 0.043], [8.837, 0.774, 5.48], [11.151, 3.815, 5.174], [3.836, 8.477, 8.76], [8.14, 8.35, 10.407]]}}, "run_times": ["tight r²SCAN relaxation in our DFT code, 6 runs (100 atoms): 38 to 147 s each on 16 vCPUs (AMD EPYC, Intel Xeon).", "r²SCAN relaxations in our DFT code at a strain of each sign, 23 runs (100 atoms): 69 to 178 s each on 16 vCPUs (AMD EPYC, Intel Xeon)."]}